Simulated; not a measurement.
{"title": "SiH₂CH₃* → SiH* + CH₄(g), at the two atoms of one dimer (Si–SiH₂CH₃ and Si–H) on otherwise H-covered Si(001)-2×1", "sort": "elimination from an adsorbed fragment", "process": "epitaxy on Si from the vapour, or its doping, pretreatment or contamination", "equation": "SiH₂CH₃* → SiH* + CH₄(g)", "surface": "H-covered Si(001)-2×1: rows of dimers, eight to a cell. Each dangling bond bears H, except at the reacting site. The site is the two atoms of one dimer (Si and Si), of which the first bears SiH₂CH₃ and the second H. In the equation, * marks a group on the surface.", "series": [{"series": "elimination from an adsorbed fragment, as the reaction changes (crystal: Si; face: (001)-2×1; cover of the other sites: H; site: the two atoms of one dimer)", "what_changes": "the reaction", "here": "SiH₂CH₃* → SiH* + CH₄(g), at the two atoms of one dimer (Si–SiH₂CH₃ and Si–H)"}, {"series": "elimination from an adsorbed fragment, as the crystal changes (reaction: SiH₂CH₃* → SiH* + CH₄(g); face: (001)-2×1; cover of the other sites: H; site: the two atoms of one dimer)", "what_changes": "the crystal", "here": "Si, at the two atoms of one dimer (Si–SiH₂CH₃ and Si–H)"}, {"series": "elimination from an adsorbed fragment, as the face changes (reaction: SiH₂CH₃* → SiH* + CH₄(g); crystal: Si; cover of the other sites: H)", "what_changes": "the face", "here": "(001)-2×1, at the two atoms of one dimer (Si–SiH₂CH₃ and Si–H)"}, {"series": "elimination from an adsorbed fragment, as the site's atoms change (reaction: SiH₂CH₃* → SiH* + CH₄(g); crystal: Si; face: (001)-2×1; cover of the other sites: H; site: the two atoms of one dimer)", "what_changes": "the site's atoms", "here": "at the two atoms of one dimer (Si–SiH₂CH₃ and Si–H)"}], "method": {"slab": "The slab has 7 atomic layers, and was built at the bulk's r²SCAN+rVV10 lattice constants. Its lowest two layers are held, as is the underside's ending of H. The top's reconstruction and cover were chosen, and weren't tested against others. For this record DFT relaxed all but the 64 held atoms of the slab's 166 (Si₁₁₃CH₅₂), in a periodic cell of 15.37 by 15.37 Å at 90° (2.36 nm²) that is 25 Å high.", "dft": "Plane-wave PAW DFT in our DFT code, with a cutoff of 510 eV (around which the plane waves fade out), the single k-point (0.25, 0.25), Gaussian smearing of 0.02 eV and a dipole correction. Each gas is one molecule in a box, at the same cutoff. Structures were converged on r²SCAN+rVV10's own forces, to 0.03 eV/Å unless a doubt says otherwise, by our optimiser, in which a learned potential only chooses the next point. Each energy is then a single point with a search for lower electronic states, magnetic ones included. The values in HSE06-D3(BJ), rev-vdW-DF2, RPBE and ωB97M-V are such single points on r²SCAN+rVV10's structures, and not those methods' own minima or saddles. RPBE has no dispersion term, so can put a state that dispersion binds, as it does a large adsorbed molecule, far too high.", "search": "Paths were searched with the potential PET-MAD (PET-MAD-S 1.6, learned from r²SCAN without spin), with D3(BJ) added. From 1 choice of reacting atoms it relaxed 112 poses with the bonds half made, tried to climb from 16 of them to saddles, and drove the bonds from 10 other starts, and found 9 paths, repeats included. 3 of the lowest paths were then tried in DFT. The record gives one that runs downhill from the gas if there is one, and otherwise the lowest, preferring those without side reactions. Each saddle has a negative curvature in DFT, and was followed down on both sides. A lower path, or another reaction altogether, may exist.", "clusters": "A value “on a cluster” is the slab's in ωB97M-V, plus the named method's less ωB97M-V's on CH16Si6, which is cut from each structure around the reacting atoms, with H on its 10 cut bonds. A gas is its own cluster. Those runs are our DFT code's, all-electron and scalar-relativistic, with the functionals in x2c-TZVPPall with added diffuse functions, and with no counterpoise correction. CCSD(T) is on restricted Hartree–Fock orbitals, with a frozen core and frozen natural orbitals, in x2c-TZVPPall, and MP2 adds the step to x2c-QZVPPall with diffuse functions, without extrapolating. Whatever the cluster leaves out, such as most of a molecule's binding by dispersion, stays the hybrid's. As a test of the cut, the change from r²SCAN+rVV10 to ωB97M-V in the barrier differs by 0.02 eV between cluster and slab, or 1% of that value.", "zero_point_terms": "They are harmonic, from the vibrations of 8 atoms at and around the reacting bonds, with all the others held. Each is for r²SCAN+rVV10's own states, and needn't suit a method whose value is between others. ", "warnings": "The optimiser's points go through the program's interface for dynamics, which can warn of a trajectory's energy whenever the search jumps to an unrelated structure. A real change of electronic state at a given structure shows against its single point, and is then listed as a doubt."}, "known_errors": ["This sort of step hasn't been checked against measurements. Where 17 of our saddles' energies from the gas were set against experiments, mostly for small molecules on silicon and metals, r²SCAN+rVV10 was off by 0.38 eV on average (70% of their mean size), and too low in 16. On the same structures the error was 0.30 eV (55%) in rev-vdW-DF2, 0.28 eV (51%) in RPBE.", "In 94 random steps of this kind, a second search with two to four times the tries found a path more than 0.1 eV lower, or one with no barrier, in 6, where barriers averaged 1.0 eV. Six slower ones hadn't ended, and neither search can find a mechanism that wasn't among its routes.", "On our structures, mostly of non-metals, VASP's single points repeated 133 of r²SCAN+rVV10's barriers to 0.008 eV on average (1% of their mean size), and 159 reaction energies to 0.012 eV (1%). A finer k-mesh moved such values by under 0.01 eV on average (under 1%), and by 0.17 eV at most.", "Energies are electronic ones, extrapolated to no smearing, with no zero-point, thermal or entropy terms and no spin–orbit coupling. They hold for this slab and coverage, and the slab's size wasn't varied for this case."], "reacting_bonds": {"site_and_mechanism": "the group's CH₃ leaves with one of its own H atoms", "bonds_to_form": ["C161–H165"], "bonds_to_break": ["Si160–C161", "Si160–H165"]}, "outcome": "One saddle was found on the path.", "values": [{"quantity": "barrier", "definition": "The energy of the saddle less that of the surface before the step.", "eV": {"r²SCAN+rVV10": 2.74, "CCSD(T) on a cluster": 2.89, "HSE06-D3(BJ)": 2.8, "rev-vdW-DF2": 2.58, "RPBE": 2.67, "ωB97M-V": 2.91}, "agreement": "The slab's 4 methods with dispersion span 0.33 eV, or 12% of r²SCAN+rVV10's value.", "zero_point_term_to_add_eV": {"r²SCAN+rVV10": -0.07}}, {"quantity": "reverse barrier", "definition": "The energy of the saddle less that of the path's end.", "eV": {"r²SCAN+rVV10": 1.05, "CCSD(T) on a cluster": 1.15, "HSE06-D3(BJ)": 1.19, "rev-vdW-DF2": 1.06, "RPBE": 1.07, "ωB97M-V": 1.21}, "agreement": "The slab's 4 methods with dispersion span 0.16 eV, or 15% of r²SCAN+rVV10's value.", "zero_point_term_to_add_eV": {"r²SCAN+rVV10": -0.07}}, {"quantity": "reaction energy", "definition": "The energy of the products apart less that of the surface before the step. It's negative where the step releases energy. The surface after was relaxed from this path's end, and may not be in its lowest form.", "eV": {"r²SCAN+rVV10": 1.81, "CCSD(T) on a cluster": 1.88, "HSE06-D3(BJ)": 1.76, "rev-vdW-DF2": 1.64, "RPBE": 1.51, "ωB97M-V": 1.85}, "agreement": "The slab's 4 methods with dispersion agree on the sign, and span 0.21 eV, or 12% of r²SCAN+rVV10's value. RPBE, without dispersion, has the same sign as r²SCAN+rVV10.", "zero_point_term_to_add_eV": {"r²SCAN+rVV10": -0.03}}, {"quantity": "reaction energy before anything leaves", "definition": "The energy of the path's end less that of the surface before the step.", "eV": {"r²SCAN+rVV10": 1.7, "CCSD(T) on a cluster": 1.74, "HSE06-D3(BJ)": 1.61, "rev-vdW-DF2": 1.52, "RPBE": 1.6, "ωB97M-V": 1.7}, "agreement": "The slab's 4 methods with dispersion agree on the sign, and span 0.18 eV, or 11% of r²SCAN+rVV10's value. RPBE, without dispersion, has the same sign as r²SCAN+rVV10.", "zero_point_term_to_add_eV": {"r²SCAN+rVV10": 0.0}}, {"quantity": "desorption energy of what leaves", "definition": "The energy of the products apart less that of the path's end. It includes the surface's relaxation afterwards, and no barrier to it was searched for.", "eV": {"r²SCAN+rVV10": 0.12, "CCSD(T) on a cluster": 0.14, "HSE06-D3(BJ)": 0.15, "rev-vdW-DF2": 0.11, "RPBE": -0.09, "ωB97M-V": 0.15}, "agreement": "The slab's 4 methods with dispersion agree on the sign, and span 0.04 eV, or 33% of r²SCAN+rVV10's value. RPBE, without dispersion, has the opposite sign to r²SCAN+rVV10.", "zero_point_term_to_add_eV": {"r²SCAN+rVV10": -0.03}}], "rate_constants": {"about": "log₁₀ of rates in s⁻¹ over one saddle at one site, by harmonic transition-state theory. Each takes its method's energies, and r²SCAN+rVV10's quantum vibrations of the atoms that the zero-point terms cover, with those under 50 cm⁻¹ raised to that. The spread is that of the methods with dispersion. It isn't the whole error, since tunnelling, other paths, anharmonic motion and the other atoms' entropy are left out. None is given where a barrier is too low for the theory, or from a molecule that the method binds by under 3kT. They haven't been checked against measurements, and aren't rates of growth or etching.", "tables": [{"of": "From the surface before the step over the saddle.", "rates": [{"celsius": 400, "log10_per_second": {"r²SCAN+rVV10": -6.9, "CCSD(T) on a cluster": -8.0, "HSE06-D3(BJ)": -7.3, "rev-vdW-DF2": -5.7, "RPBE": -6.4, "ωB97M-V": -8.2}, "spread_in_decades": 2.5}, {"celsius": 600, "log10_per_second": {"r²SCAN+rVV10": -2.2, "CCSD(T) on a cluster": -3.1, "HSE06-D3(BJ)": -2.5, "rev-vdW-DF2": -1.3, "RPBE": -1.8, "ωB97M-V": -3.2}, "spread_in_decades": 1.9}, {"celsius": 800, "log10_per_second": {"r²SCAN+rVV10": 0.7, "CCSD(T) on a cluster": 0.0, "HSE06-D3(BJ)": 0.5, "rev-vdW-DF2": 1.5, "RPBE": 1.1, "ωB97M-V": -0.1}, "spread_in_decades": 1.6}, {"celsius": 1000, "log10_per_second": {"r²SCAN+rVV10": 2.7, "CCSD(T) on a cluster": 2.2, "HSE06-D3(BJ)": 2.5, "rev-vdW-DF2": 3.4, "RPBE": 3.0, "ωB97M-V": 2.1}, "spread_in_decades": 1.3}]}]}, "states": {"about": "All of these are r²SCAN+rVV10's, unless a key names another method. An atom's number is its place in the cell, and a bonded neighbour is any atom within about 1.3 times the sum of the covalent radii, which at a saddle can be a mere contact. Energies count from the surface before the step, with any arriving gas far away. An imaginary wavenumber is from DFT's curvature along a direction that the optimiser's model gave, so its size is a lower limit. Stiff vibrations are the harmonic ones above 1300 cm⁻¹, of the atoms around the reacting bonds alone. Bader's charges are left out where their basins were doubtful, and on a slab with covalent bonds between like atoms, where their signs can mislead. Löwdin's are on another scale, and are too positive by the electrons that their orbitals miss, as their mean shows. A slab's gap and edges are those of the whole thin slab at its k-points, surface states and underside included, so they aren't the material's own. Those points omit Γ, so they can overstate even the slab's gap, and serve only to compare states. Where a molecule has no bound empty level, its LUMO is a state of its box. The dipole is the whole cell's, and is positive where its positive end is on top.", "in_order": [{"state": "the surface before the step", "is": "a minimum", "energy_eV": 0.0, "lengths_Å": {"C161–H165": 2.77, "Si160–C161": 1.87, "Si160–H165": 1.49}, "stiff_vibrations_per_cm": [1451, 1454, 2179, 2183, 3029, 3110, 3113], "bonded_neighbours_Å": {"Si160": "H166 1.49, H165 1.49, C161 1.87, Si11 2.35", "C161": "H163 1.09, H164 1.09, H162 1.09, Si160 1.87", "H165": "Si160 1.49"}, "loewdin_charges_e": {"Si160": 0.6, "C161": -0.75, "H165": -0.09, "mean of all atoms": 0.04}, "gap_eV": {"r²SCAN+rVV10": 1.97, "HSE06-D3(BJ)": 2.43}, "band_edges_from_the_vacuum_eV": {"r²SCAN+rVV10": {"highest_filled": -5.26, "lowest_empty": -3.29}, "HSE06-D3(BJ)": {"highest_filled": -5.51, "lowest_empty": -3.09}}, "dipole_e_Å": 0.35}, {"state": "the path's start", "is": "a minimum", "energy_eV": -0.02, "lengths_Å": {"C161–H165": 2.78, "Si160–C161": 1.87, "Si160–H165": 1.49}}, {"state": "the saddle", "is": "a saddle", "energy_eV": 2.74, "lengths_Å": {"C161–H165": 1.51, "Si160–C161": 2.27, "Si160–H165": 1.52}, "angles_deg": {"Si160–C161–H165": 42, "Si160–H165–C161": 97}, "imaginary_wavenumber_per_cm": 1170, "stiff_vibrations_per_cm": [1441, 1455, 2120, 2173, 3051, 3156, 3185], "bonded_neighbours_Å": {"Si160": "H166 1.49, H165 1.52, C161 2.27, Si11 2.32", "C161": "H163 1.08, H164 1.09, H162 1.09, Si160 2.27", "H165": "Si160 1.52"}, "loewdin_charges_e": {"Si160": 0.17, "C161": -0.56, "H165": 0.12, "mean of all atoms": 0.04}, "gap_eV": {"r²SCAN+rVV10": 1.95, "HSE06-D3(BJ)": 2.41}, "dipole_e_Å": 0.39}, {"state": "the path's end", "is": "a minimum", "energy_eV": 1.7, "lengths_Å": {"C161–H165": 1.09, "Si160–C161": 4.1, "Si160–H165": 3.67}, "bonded_neighbours_Å": {"Si160": "H166 1.52, Si11 2.27, Si23 2.55", "C161": "H163 1.09, H165 1.09, H162 1.09, H164 1.09", "H165": "C161 1.09"}, "loewdin_charges_e": {"Si160": 0.03, "C161": -0.64, "H165": 0.2, "mean of all atoms": 0.04}, "gap_eV": {"r²SCAN+rVV10": 1.73, "HSE06-D3(BJ)": 2.2}, "dipole_e_Å": 0.17, "other_bonds_since_the_reactants": "Si23–Si160 formed"}, {"state": "the surface after the step", "is": "a minimum", "stiff_vibrations_per_cm": [2025], "bonded_neighbours_Å": {"Si160": "H166 1.52, Si11 2.27, Si23 2.55"}, "loewdin_charges_e": {"Si160": 0.04, "mean of all atoms": 0.04}, "gap_eV": {"r²SCAN+rVV10": 1.73, "HSE06-D3(BJ)": 2.2}, "band_edges_from_the_vacuum_eV": {"r²SCAN+rVV10": {"highest_filled": -5.39, "lowest_empty": -3.66}, "HSE06-D3(BJ)": {"highest_filled": -5.63, "lowest_empty": -3.43}}, "dipole_e_Å": 0.14, "other_bonds_since_the_reactants": "Si23–Si160 formed"}, {"state": "the leaving gas", "is": "a molecule of CH₄", "lengths_Å": {"C161–H165": 1.09}, "bonded_neighbours_Å": {"C161": "H162 1.09, H165 1.09, H163 1.09, H164 1.09", "H165": "C161 1.09"}, "loewdin_charges_e": {"C161": -0.65, "H165": 0.21, "mean of all atoms": 0.04}, "homo_lumo_gap_eV": {"r²SCAN+rVV10": 9.74, "HSE06-D3(BJ)": 10.18}}]}, "structures": {"about": "Positions in Å of the reacting groups and the atoms that hold them, with the vacuum along +z. The slab is periodic in its plane, so two bonded atoms may be printed a cell apart. The minima and saddles are r²SCAN+rVV10's.", "the path's start": "Si11 8.39 7.69 15.01; Si23 7.79 5.77 13.77; Si160 7.56 7.88 17.20; C161 8.80 8.78 18.28; H162 8.40 8.97 19.27; H163 9.71 8.18 18.38; H164 9.09 9.74 17.84; H165 6.27 8.62 17.13; H166 7.27 6.53 17.76", "the saddle": "Si11 8.39 7.69 15.01; Si23 7.80 5.77 13.76; Si160 7.27 7.63 17.04; C161 8.85 8.87 18.10; H162 8.67 9.10 19.14; H163 9.64 8.13 18.01; H164 9.07 9.76 17.52; H165 7.35 8.88 17.91; H166 7.68 6.45 17.85", "the path's end": "Si11 8.49 7.81 15.04; Si23 7.72 5.74 13.86; Si160 7.09 6.47 16.22; C161 9.14 9.22 18.48; H162 9.38 9.67 19.44; H163 9.38 8.16 18.49; H164 9.71 9.72 17.70; H165 8.07 9.35 18.28; H166 8.28 5.82 16.92"}, "run_times": ["relaxations with the learned potential PET-MAD and D3(BJ) (166 atoms): 62 s on 8 vCPUs (AMD EPYC).", "search for the step's paths with the learned potential PET-MAD and D3(BJ) (166 atoms): 3,603 s on 16 vCPUs (AMD EPYC).", "r²SCAN+rVV10 relaxation in our DFT code, with the learned potential PET-MAD choosing the steps, 2 runs (161 to 166 atoms): 62 to 64 s each on 16 vCPUs (AMD EPYC).", "r²SCAN+rVV10 single point in our DFT code, with a search for lower electronic states, 6 runs (161 to 166 atoms): 92 to 319 s each on 16 vCPUs (AMD EPYC).", "r²SCAN+rVV10 search for saddles and their ends in our DFT code, with the learned potential PET-MAD choosing the steps (166 atoms): 1,049 s on 16 vCPUs (AMD EPYC).", "r²SCAN+rVV10 relaxation of a molecule in our DFT code, with the learned potential PET-MAD choosing the steps (5 atoms): 27 s on 8 vCPUs (AMD EPYC).", "r²SCAN+rVV10 single point of a molecule in our DFT code, with a search for lower electronic states (5 atoms): 30 s on 8 vCPUs (AMD EPYC).", "rev-vdW-DF2 single point of a molecule in our DFT code, with a search for lower electronic states (5 atoms): 15 s on 8 vCPUs (AMD EPYC).", "RPBE single point of a molecule in our DFT code, with a search for lower electronic states (5 atoms): 10 s on 8 vCPUs (AMD EPYC).", "HSE06-D3(BJ) single point of a molecule in our DFT code, with a search for lower electronic states (5 atoms): 19 s on 8 vCPUs (AMD EPYC).", "ωB97M-V single point of a molecule in our DFT code, with a search for lower electronic states (5 atoms): 42 s on 8 vCPUs (AMD EPYC).", "rev-vdW-DF2 single point in our DFT code, with a search for lower electronic states (166 atoms): 81 s on 16 vCPUs (AMD EPYC).", "RPBE single point in our DFT code, with a search for lower electronic states (166 atoms): 69 s on 16 vCPUs (AMD EPYC).", "HSE06-D3(BJ) single point in our DFT code, with a search for lower electronic states (166 atoms): 22 s on one H200.", "ωB97M-V single point in our DFT code, with a search for lower electronic states (166 atoms): 68 s on one H200.", "rev-vdW-DF2 single points on 3 structures in our DFT code, with a search for lower electronic states (166 atoms): 319 s on 16 vCPUs (AMD EPYC).", "RPBE single points on 3 structures in our DFT code, with a search for lower electronic states (166 atoms): 211 s on 16 vCPUs (AMD EPYC).", "HSE06-D3(BJ) single points on 3 structures in our DFT code, with a search for lower electronic states (166 atoms): 61 s on one H200.", "ωB97M-V single points on 3 structures in our DFT code, with a search for lower electronic states (166 atoms): 212 s on one H200.", "r²SCAN+rVV10 force constants by finite differences in our DFT code, 4 runs (161 to 166 atoms): 270 to 792 s each on 16 vCPUs (AMD EPYC).", "r²SCAN+rVV10 force constants by finite differences in our DFT code (5 atoms): 93 s on 8 vCPUs (AMD EPYC).", "single points of a molecule or a capped cluster in HSE06-D3(BJ), ωB97M-V, r²SCAN+rVV10, in a triple-zeta basis, in our DFT code, 5 runs (5 to 23 atoms): 7 to 24 s each on 8 vCPUs (AMD EPYC).", "CCSD(T) of a molecule or a capped cluster in a triple-zeta basis, with MP2 in a quadruple-zeta one, in our DFT code, 4 runs (18 to 23 atoms): 59 to 196 s each on 16 vCPUs (AMD EPYC).", "CCSD(T) of a molecule or a capped cluster in a triple-zeta basis, with MP2 in a quadruple-zeta one, in our DFT code (5 atoms): 8 s on 8 vCPUs (AMD EPYC)."]}